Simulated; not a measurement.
{"material": "amorphous Sb₂₆As₂₃Ge₂₁Te₃₀", "family": "selector and phase-change alloys", "design": {"base": "Sb", "second": "Te", "second_percent": 30, "third": "Ge", "third_percent": 21, "fourth": "As", "fourth_percent": 23}, "nominal_atomic_percent": {"As": 23.0, "Ge": 21.0, "Sb": 26.0, "Te": 30.0}, "method": "One cell of this glass, which learned potentials quenched from the melt and DFT then relaxed. One cell's values scatter about the glass's. The melts were cooled under a load, which was chosen to bring six trial glasses near their measured densities. So fast a quench leaves more disorder than a real glass has, and the composition may really crystallise or unmix. VASP then calculated the cells in r²SCAN+rVV10 at one k-point, without spin. A cell counts as relaxed if no force is over 0.15 eV/Å. A learned potential proposes how the ions follow a strain or a field, and directions in which it slides are pinned. That can leave one cell's modulus a fifth too high. The moduli are Voigt's averages, an upper bound. Neighbours are counted within 0.4 Å of the sum of their covalent radii but not across four-membered rings, and their means are over the atoms. The mean bond length averages each kind of bond's median. The formation energy is from the elements' crystals and molecules, whose runs had their own cutoff and k-meshes, with no correction. The electrons' responses are plain r²SCAN's. The spectrum is of independent electrons on a finer mesh, with the empty bands raised by HSE06's shift. Tauc's line is fitted where α is 100,000 to 400,000 per cm. The index is at 1550 nm, from that spectrum alone. The index leaves out the defects' absorption, below the Tauc gap or under 0.25 eV in r²SCAN. A nearly gapless cell's index can be a fifth from the others'.", "check_against_measurements": {"summary": "Against measurements on chalcogenide films and glasses, this method's mean error, and its root-mean-square error in a change, were: density 3% low and 4% (32 cases, and 1 with no value); Young's modulus 14% low and 20% (32 cases); index 7% high and 11% (18 cases); dielectric constant κ 4% high and 24% (8 cases, and 2 with no value); Tauc gap 22% low and 29% (27 cases). Over amorphous materials of all sorts, they were 1% high and 2% for 50 bond lengths, and 1% high and 13% for 53 coordination numbers. Between like materials the Tauc gap did no better than predicting no change. There were too few cases to judge dielectric constant κ. No formation energy or thermal conductivity was compared.", "properties": {"density": {"bar": "met", "least_change_taken_as_resolved": "10%"}, "Young's modulus": {"bar": "missed, with an error in a change of 20%, against a bar of 13% and 44% for predicting no change", "least_change_taken_as_resolved": "22%"}, "refractive index": {"bar": "missed, with an error in a change of 11%, against a bar of 3.5% and 22% for predicting no change", "least_change_taken_as_resolved": "13%"}, "mean bond length": {"bar": "missed, with an error in a change of 2.7% among films, against a bar of 2% and 22% for predicting no change", "least_change_taken_as_resolved": "4%"}, "mean coordination number": {"bar": "missed, with an error in a change of 13% (15% among films), against a bar of 10% and 69% for predicting no change", "least_change_taken_as_resolved": "17%"}}, "failed": {"Tauc gap, between like materials": "an error in a change of 29%, against a bar of 9% and 24% for predicting no change"}}, "atoms_in_the_cell": {"As": 23, "Ge": 21, "Sb": 25, "Te": 30}, "density_g_per_cm3": 5.529, "youngs_modulus_gpa": 29.833, "mean_coordination": 2.929, "mean_bond_length_angstrom": 2.681, "formation_energy_ev_per_atom": 0.081, "static_dielectric_constant": 27.915, "refractive_index": 4.933, "tauc_gap_ev": 0.575, "bulk_modulus_gpa": 20.975, "shear_modulus_gpa": 11.811, "electronic_dielectric_constant": 18.205, "hse06_gap_between_levels_at_gamma_ev": 0.646, "failures": [], "structure_from_the_learned_potential": {"cubic_cell_side_angstrom": 14.329, "positions_angstrom": {"As": [[3.374, 9.076, 11.395], [12.552, 7.448, 2.51], [1.473, 10.402, 1.421], [9.394, 5.942, 0.532], [7.234, 6.785, 7.736], [5.573, 13.178, 0.798], [7.078, 5.232, 11.528], [14.157, 14.222, 9.155], [8.965, 9.95, 8.839], [1.945, 12.863, 1.113], [10.049, 5.1, 9.206], [12.648, 12.286, 2.993], [10.718, 6.684, 10.981], [12.88, 1.245, 10.832], [3.891, 13.473, 2.616], [14.166, 10.614, 6.872], [12.272, 4.197, 8.511], [9.651, 6.366, 7.077], [2.565, 12.867, 12.346], [5.659, 10.881, 14.168], [12.227, 11.305, 0.753], [5.785, 6.295, 5.822], [14.261, 0.237, 12.645]], "Ge": [[4.331, 11.187, 12.136], [8.304, 9.421, 4.891], [4.912, 8.25, 9.561], [11.464, 2.713, 0.268], [12.81, 0.641, 0.238], [6.538, 14.159, 9.853], [10.51, 8.667, 7.505], [0.357, 7.92, 1.329], [14.216, 13.923, 2.023], [6.066, 1.091, 3.227], [3.537, 5.024, 12.366], [0.179, 10.788, 3.424], [4.271, 0.032, 13.385], [9.31, 5.282, 12.5], [8.935, 8.398, 10.783], [5.712, 4.212, 13.369], [12.268, 13.358, 11.785], [5.523, 0.595, 7.692], [1.808, 10.527, 8.305], [7.991, 1.129, 4.843], [2.117, 13.908, 10.117]], "Sb": [[10.337, 12.804, 8.05], [7.888, 12.05, 12.621], [1.671, 3.08, 12.3], [6.689, 7.767, 12.072], [8.87, 3.349, 6.163], [12.76, 11.913, 9.595], [3.794, 9.464, 2.385], [0.685, 2.205, 7.335], [4.509, 4.158, 6.827], [11.336, 7.717, 0.13], [10.782, 13.314, 14.05], [7.572, 7.88, 0.559], [2.488, 0.949, 5.228], [6.936, 9.377, 7.201], [12.608, 5.969, 6.504], [9.646, 2.93, 2.294], [13.741, 5.061, 2.467], [7.299, 4.88, 4.13], [4.59, 11.436, 4.304], [2.127, 5.946, 1.952], [2.59, 7.62, 4.285], [14.207, 8.635, 4.909], [3.0, 7.342, 13.629], [12.827, 1.259, 5.671], [1.26, 6.661, 8.809]], "Te": [[10.115, 2.768, 12.358], [3.318, 8.684, 7.323], [9.141, 13.985, 10.337], [0.182, 7.638, 13.06], [3.055, 1.967, 0.267], [3.111, 2.002, 10.086], [10.186, 9.897, 1.618], [13.099, 4.663, 14.078], [10.798, 10.134, 5.388], [6.733, 3.009, 8.189], [6.233, 11.509, 10.312], [0.627, 1.759, 3.251], [3.86, 5.691, 9.781], [9.045, 7.101, 3.771], [3.329, 12.675, 8.156], [7.409, 13.484, 6.449], [6.351, 1.069, 12.135], [4.363, 3.048, 4.155], [1.003, 9.95, 10.709], [1.126, 5.068, 6.366], [10.073, 10.258, 12.179], [1.412, 12.222, 5.202], [13.905, 4.945, 10.425], [10.025, 0.333, 3.413], [11.698, 3.713, 4.799], [7.171, 2.25, 1.089], [5.536, 6.059, 1.062], [12.836, 8.412, 8.597], [11.023, 1.206, 7.906], [7.277, 11.088, 3.172]]}}, "structure_relaxed_by_dft": {"cubic_cell_side_angstrom": 14.486, "positions_angstrom": {"As": [[3.434, 9.152, 11.629], [12.645, 7.485, 2.556], [1.422, 10.601, 1.321], [9.495, 6.07, 0.495], [7.326, 6.852, 7.863], [5.567, 13.391, 0.778], [7.172, 5.254, 11.666], [14.293, 14.353, 9.256], [8.995, 10.08, 9.016], [1.962, 13.046, 1.083], [10.128, 5.211, 9.336], [12.755, 12.4, 2.972], [10.797, 6.799, 11.103], [13.081, 1.186, 11.02], [3.883, 13.594, 2.603], [14.366, 10.751, 6.819], [12.332, 4.298, 8.561], [9.718, 6.478, 7.231], [2.581, 13.036, 12.443], [5.719, 11.092, 14.279], [12.329, 11.423, 0.732], [5.927, 6.331, 5.884], [14.484, 0.223, 12.831]], "Ge": [[4.352, 11.334, 12.25], [8.304, 9.553, 5.002], [4.878, 8.462, 9.676], [11.643, 2.739, 0.217], [12.936, 0.612, 0.226], [6.599, 14.346, 9.933], [10.56, 8.804, 7.641], [0.36, 7.967, 1.377], [14.352, 14.07, 2.038], [6.293, 1.042, 3.272], [3.646, 5.014, 12.538], [0.174, 10.917, 3.387], [4.255, 0.087, 13.504], [9.412, 5.362, 12.639], [8.975, 8.504, 10.941], [5.86, 4.144, 13.536], [12.526, 13.426, 11.985], [5.591, 0.618, 7.711], [1.81, 10.612, 8.369], [8.214, 1.215, 4.918], [2.118, 14.047, 10.182]], "Sb": [[10.437, 12.958, 8.248], [7.899, 12.265, 12.78], [1.76, 3.08, 12.32], [6.709, 7.779, 12.171], [9.103, 3.401, 6.342], [12.949, 12.056, 9.712], [3.714, 9.585, 2.285], [0.686, 2.36, 7.399], [4.604, 4.239, 6.914], [11.449, 7.843, 0.192], [10.91, 13.434, 14.169], [7.569, 7.938, 0.503], [2.482, 1.062, 5.316], [6.979, 9.435, 7.382], [12.722, 6.068, 6.542], [9.865, 3.033, 2.294], [13.832, 5.13, 2.347], [7.519, 4.925, 4.258], [4.577, 11.516, 4.245], [2.177, 5.804, 2.026], [2.65, 7.713, 4.234], [14.405, 8.749, 4.913], [3.059, 7.21, 14.023], [12.999, 1.244, 5.749], [1.267, 6.686, 8.956]], "Te": [[10.194, 2.824, 12.495], [3.329, 8.755, 7.379], [9.192, 14.258, 10.461], [0.295, 7.575, 13.205], [3.075, 2.038, 0.251], [3.191, 1.976, 10.11], [10.357, 9.992, 1.72], [13.262, 4.713, 14.108], [10.807, 10.265, 5.488], [6.76, 3.039, 8.283], [6.274, 11.705, 10.427], [0.622, 1.774, 3.279], [3.853, 5.863, 9.952], [9.109, 7.245, 3.902], [3.345, 12.782, 8.213], [7.568, 13.712, 6.523], [6.365, 1.052, 12.26], [4.461, 3.01, 4.288], [1.072, 9.873, 10.787], [0.985, 5.117, 6.376], [10.047, 10.396, 12.392], [1.393, 12.384, 5.179], [14.06, 4.877, 10.453], [10.239, 0.416, 3.417], [11.781, 3.673, 4.893], [7.355, 2.301, 1.17], [5.675, 6.0, 1.146], [12.957, 8.512, 8.564], [11.264, 1.18, 8.026], [7.301, 11.216, 3.233]]}}, "run_times": ["melt and quench on a learned NEP in LAMMPS, and an anneal on PET-MAD-S 1.6, 6 runs (99 to 101 atoms): 951 to 1,041 s each on 4 vCPUs (AMD EPYC).", "r²SCAN+rVV10 relaxation in VASP, 6 runs (99 to 101 atoms): 469 to 1,543 s each on 16 vCPUs (AMD EPYC, Intel Xeon).", "r²SCAN response to a field in VASP, 2 runs (99 to 101 atoms): 1,537 to 1,636 s each on 16 vCPUs (Intel Xeon).", "r²SCAN+rVV10 force constants in VASP, 2 runs (99 to 101 atoms): 562 to 597 s each on 16 vCPUs (Intel Xeon).", "r²SCAN+rVV10 elastic constants in VASP, 6 runs (99 to 101 atoms): 665 to 1,452 s each on 16 vCPUs (AMD EPYC, Intel Xeon).", "HSE06 levels in VASP, 4 runs (99 to 101 atoms): 156 to 313 s each on 16 vCPUs (AMD EPYC, Intel Xeon).", "r²SCAN optical spectrum in VASP, 4 runs (99 to 101 atoms): 529 to 880 s each on 16 vCPUs (AMD EPYC).", "r²SCAN response to a field in VASP, with no result, 2 runs: 56 to 6,098 s each on 16 vCPUs (AMD EPYC)."]}